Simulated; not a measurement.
{"formula": "Ba8In2Si", "space_group": "C2/m", "property": "magnetic ground state among collinear orders", "method": {"name": "r²SCAN", "program": "dft", "known_error": "On metals with no moment on V to Ni or in an f shell in our tests, it told rightly whether a magnet has a net moment or is an antiferromagnet in 4 of 7, gave moments to 7 of 18 that have no magnetic order, and made weak magnets' moments several times too large. Its competing phases and elements may have used any of our builds. Put on one zero, their energies agreed within 0.13 meV per atom in nine of ten, but about one magnetic run in fifty ended in another state."}, "notes": ["The moments are spins alone, and a site's is that within a sphere whose radius is about 0.4 of its atom's shortest bond.", "A label such as Ba1 counts that element's sites, in the structure's order.", "The polarisation is averaged over about 0.1 eV."], "caution": "Some of these results are doubtful; see the notes after them.", "structure": {"cell": {"a": 21.23, "b": 5.98, "c": 8.246, "beta": 108.61}, "sites": [["Ba", "4i", 0.0963, 0, 0.4181], ["Ba", "4i", 0.1568, 0, 0.9484], ["Ba", "4i", 0.29, 0, 0.7036], ["Ba", "4i", 0.4757, 0, 0.2022], ["In", "4i", 0.319, 0, 0.3014], ["Si", "2a", 0, 0, 0]], "relaxed_in": "r²SCAN", "starting_structure": "a calculated one from the Alexandria database"}, "values": {"magnetic_order": "ferromagnetic", "kind_of_order_is_decided_in_this_method": false, "net_moment_μB_per_formula_unit": 1.98, "magnetisation_T": 0.047, "site_moments_μB": {"Ba1": 0.1, "Ba2": 0.04, "Ba3": 0.07, "Ba4": 0.09, "In": -0.07, "Si": -0.1}, "spin_polarisation_at_fermi_level_percent": 83, "list_of_orders": [{"order": "parallel spins", "energy_meV_per_magnetic_atom": 0}, {"order": "spins opposed in all of the Si–Si pairs at 8.25 Å", "energy_meV_per_magnetic_atom": 7.3}, {"order": "parallel spins with another filling of the orbitals", "energy_meV_per_magnetic_atom": 11.1}, {"order": "no moments", "energy_meV_per_magnetic_atom": 17.8}]}, "ground_state": {"method": "r²SCAN", "program": "dft", "energy_above_hull_meV_per_atom": 30}, "notes_on_the_results": {"notes": ["By their coarse meshes of k-points, the list's energies can be several meV off.", "The magnetic order is undecided, since a rougher run with opposed spins, which are slight within the atomic spheres, ended near or below parallel spins and wasn't followed up. The values are for the lowest of the other states. DFT often gives a metal weak moments that the real one lacks, so this one's may not be real.", "No state is clearly lower than this one, of those found from seven collinear starts. The list's distances and energies, per magnetic atom, are from rougher runs with fewer k-points, on the structure relaxed from parallel spins. With the two compared states relaxed and with the full k-points, the best other state lies 6.7 meV per magnetic atom higher. One rougher run, whose opposed spins are slight within the atomic spheres, ended 0.7 meV per magnetic atom above parallel spins, and isn't counted among the other states. So parallel spins may lead by less or not at all. The atoms that count as magnetic here are 3/4 of the Ba, all of the In and all of the Si.", "The minority spin has a gap of 0.09 eV, with the Fermi level within 0.05 eV of its upper edge."]}}